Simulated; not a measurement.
{"series": "Mg in place of Co at the interfaces of CoSi2 (fluorite)", "what_changes": "the other material or the faces that meet", "about": "These values are gathered from the members' own records, and the series may have further members that aren't given here. A pair of members is compared in the methods that have both. The methods disagree on it if two put it in opposite orders, each by more than any stated margin, and it's otherwise too close to tell if one is within that margin. Signs are counted likewise. A percentage is null where the mean size is within the margin. Agreement between methods doesn't show that they're right.", "quantities": [{"quantity": "segregation energy, in eV: the guest's lowest form at the interface less its lowest in the bulk, so negative where it's bound", "methods_and_checks": [{"for": ["coincidence interface of Si-terminated CoSi2(111) with two sheets of graphene"], "about": "r²SCAN+rVV10 relaxations, from a learned potential's search, with the other methods as single points on those structures, scaled to their own lattices. They're at 0 K, with one guest in a small periodic cell. A guest is kept to its named sort of site, in the bulk too, though it may prefer another. In our tests on 6 cases at interfaces, twice the area moved the lowest segregation energy by 0.04 eV on average (8% of the mean size, and at most 0.11 eV), and the change in the work of separation by 0.07 eV on average (8% of the mean size, and at most 0.18 eV). Harder searches on other potentials found a form over 0.05 eV lower, in the bulk or at the interface, in none of 20 random cases, and on the faces in 4 of 20. None of those tests had a compound wire or SiO2. Too few measurements could be compared to pass or fail our segregation energies at interfaces. Against the only one, a loosely measured enthalpy at Al's interface with Al₂O₃, r²SCAN bound the guest too weakly, by 57% of the measured size."}, {"for": ["coincidence interface of Si-terminated CoSi2(111) with β-Si3N4(0001)", "coincidence interface of Si-terminated CoSi2(111) with N-terminated WC-type TaN(0001)", "coincidence interface of Si-terminated CoSi2(111) with Ru(0001)", "coincidence interface of Si-terminated CoSi2(111) with Ta-terminated WC-type TaN(0001)"], "about": "r²SCAN relaxations, from a learned potential's search, with the other methods as single points on those structures, scaled to their own lattices. They're at 0 K, with one guest in a small periodic cell. A guest is kept to its named sort of site, in the bulk too, though it may prefer another. In our tests on 6 cases at interfaces, twice the area moved the lowest segregation energy by 0.04 eV on average (8% of the mean size, and at most 0.11 eV), and the change in the work of separation by 0.07 eV on average (8% of the mean size, and at most 0.18 eV). Harder searches on other potentials found a form over 0.05 eV lower, in the bulk or at the interface, in none of 20 random cases, and on the faces in 4 of 20. None of those tests had a compound wire or SiO2. Too few measurements could be compared to pass or fail our segregation energies at interfaces. Against the only one, a loosely measured enthalpy at Al's interface with Al₂O₃, r²SCAN bound the guest too weakly, by 57% of the measured size."}], "members": [{"member": "coincidence interface of Si-terminated CoSi2(111) with two sheets of graphene", "note": "In RPBE+D4, at the interface, the program questioned a state or an energy (dispersion_reference_change).", "r²SCAN+rVV10": -3.05, "rev-vdW-DF2": -2.76, "RPBE+D4": -3.34}, {"member": "coincidence interface of Si-terminated CoSi2(111) with β-Si3N4(0001)", "note": "This cell is only 7.5 Å wide, so its energies depend on the coverage. ", "r²SCAN": -2.12, "PBEsol": -2.18, "RPBE": -1.9}, {"member": "coincidence interface of Si-terminated CoSi2(111) with N-terminated WC-type TaN(0001)", "note": "A form that counts at the interface moves three or more of the host's atoms by over 0.6 Å in this narrow cell, so its energy may depend on the coverage. ", "r²SCAN": -3.53, "PBEsol": -3.29, "RPBE": -3.3}, {"member": "coincidence interface of Si-terminated CoSi2(111) with Ru(0001)", "r²SCAN": -2.49, "PBEsol": -2.46, "RPBE": -2.48}, {"member": "coincidence interface of Si-terminated CoSi2(111) with Ta-terminated WC-type TaN(0001)", "r²SCAN": -1.47, "PBEsol": -1.53, "RPBE": -1.61}], "agreement": {"margin": 0.05, "all methods": {"on_each_member's_sign": {"agree": 5, "disagree": 0}, "on_each_pair's_order": {"agree": 6, "disagree": 0}}, "PBEsol against r²SCAN": {"on_each_member's_sign": {"agree": 4, "disagree": 0}, "on_each_pair's_order": {"agree": 6, "disagree": 0}, "mean_difference": 0.0375, "mean_absolute_difference_as_percent_of_the_mean_size": 4.1, "mean_absolute_difference_in_changes_between_members_as_percent_of_their_mean_size": 15.1}, "RPBE against r²SCAN": {"on_each_member's_sign": {"agree": 4, "disagree": 0}, "on_each_pair's_order": {"agree": 6, "disagree": 0}, "mean_difference": 0.08, "mean_absolute_difference_as_percent_of_the_mean_size": 6.2, "mean_absolute_difference_in_changes_between_members_as_percent_of_their_mean_size": 20.2}}}, {"quantity": "change in the ideal work of separation, in eV for each guest, when the interface is parted into two free faces, with the guest on the face of the wire", "methods_and_checks": [{"for": ["coincidence interface of Si-terminated CoSi2(111) with two sheets of graphene"], "about": "r²SCAN+rVV10 relaxations, from a learned potential's search, with the other methods as single points on those structures, scaled to their own lattices. They're at 0 K, with one guest in a small periodic cell. A guest is kept to its named sort of site, in the bulk too, though it may prefer another. In our tests on 6 cases at interfaces, twice the area moved the lowest segregation energy by 0.04 eV on average (8% of the mean size, and at most 0.11 eV), and the change in the work of separation by 0.07 eV on average (8% of the mean size, and at most 0.18 eV). Harder searches on other potentials found a form over 0.05 eV lower, in the bulk or at the interface, in none of 20 random cases, and on the faces in 4 of 20. None of those tests had a compound wire or SiO2. This sort missed its lab check, of the sign of a guest's effect on adhesion. With the guest in the lowest form that counted on either face, r²SCAN (in some cases r²SCAN+rVV10) had the right sign in 12 of 13 cases where it lowers a measured adhesion, and in 6 of 11 where it raises one (3 of 11 before we found values on oxides' faces unsound, and stopped counting them). With the guest kept on the wire's face those were 9 of 13 and 9 of 11. Most of the measurements are loose, and a bare face can be far more reactive than a real one."}, {"for": ["coincidence interface of Si-terminated CoSi2(111) with β-Si3N4(0001)", "coincidence interface of Si-terminated CoSi2(111) with N-terminated WC-type TaN(0001)", "coincidence interface of Si-terminated CoSi2(111) with Ru(0001)", "coincidence interface of Si-terminated CoSi2(111) with Ta-terminated WC-type TaN(0001)"], "about": "r²SCAN relaxations, from a learned potential's search, with the other methods as single points on those structures, scaled to their own lattices. They're at 0 K, with one guest in a small periodic cell. A guest is kept to its named sort of site, in the bulk too, though it may prefer another. In our tests on 6 cases at interfaces, twice the area moved the lowest segregation energy by 0.04 eV on average (8% of the mean size, and at most 0.11 eV), and the change in the work of separation by 0.07 eV on average (8% of the mean size, and at most 0.18 eV). Harder searches on other potentials found a form over 0.05 eV lower, in the bulk or at the interface, in none of 20 random cases, and on the faces in 4 of 20. None of those tests had a compound wire or SiO2. This sort missed its lab check, of the sign of a guest's effect on adhesion. With the guest in the lowest form that counted on either face, r²SCAN (in some cases r²SCAN+rVV10) had the right sign in 12 of 13 cases where it lowers a measured adhesion, and in 6 of 11 where it raises one (3 of 11 before we found values on oxides' faces unsound, and stopped counting them). With the guest kept on the wire's face those were 9 of 13 and 9 of 11. Most of the measurements are loose, and a bare face can be far more reactive than a real one."}], "members": [{"member": "coincidence interface of Si-terminated CoSi2(111) with two sheets of graphene", "note": "In RPBE+D4, at the interface, the program questioned a state or an energy (dispersion_reference_change).", "r²SCAN+rVV10": 0.21, "rev-vdW-DF2": 0.18, "RPBE+D4": 0.07}, {"member": "coincidence interface of Si-terminated CoSi2(111) with β-Si3N4(0001)", "note": "This cell is only 7.5 Å wide, so its energies depend on the coverage. So its faces are metastable, and the value of a guest that disturbs them is unsure by up to about 0.8 eV. The bare Si3N4 is rough and soft. ", "r²SCAN": -0.51, "PBEsol": -0.41, "RPBE": -0.55}, {"member": "coincidence interface of Si-terminated CoSi2(111) with N-terminated WC-type TaN(0001)", "note": "A form that counts at the interface moves three or more of the host's atoms by over 0.6 Å in this narrow cell, so its energy may depend on the coverage. The clean CoSi2 parts more easily within itself, so this isn't where the joint would break, and its own atoms may also gain by staying on the other face. So its faces are metastable, and the value of a guest that disturbs them is unsure by up to about 1.6 eV.", "r²SCAN": 0.59, "PBEsol": 0.49, "RPBE": 0.71}, {"member": "coincidence interface of Si-terminated CoSi2(111) with Ru(0001)", "note": "The clean CoSi2 parts more easily within itself, so this isn't where the joint would break, and its own atoms may also gain by staying on the other face.", "r²SCAN": -0.46, "PBEsol": -0.34, "RPBE": -0.12}, {"member": "coincidence interface of Si-terminated CoSi2(111) with Ta-terminated WC-type TaN(0001)", "note": "The clean CoSi2 parts more easily within itself, so this isn't where the joint would break, and its own atoms may also gain by staying on the other face.", "r²SCAN": -1.45, "PBEsol": -1.25, "RPBE": -0.95}], "agreement": {"margin": 0.05, "all methods": {"on_each_member's_sign": {"agree": 5, "disagree": 0}, "on_each_pair's_order": {"agree": 5, "disagree": 0, "too_close_to_tell": 1}}, "PBEsol against r²SCAN": {"on_each_member's_sign": {"agree": 4, "disagree": 0}, "on_each_pair's_order": {"agree": 5, "disagree": 0, "too_close_to_tell": 1}, "mean_difference": 0.08, "mean_absolute_difference_as_percent_of_the_mean_size": 17.3, "mean_absolute_difference_in_changes_between_members_as_percent_of_their_mean_size": 14.9}, "RPBE against r²SCAN": {"on_each_member's_sign": {"agree": 4, "disagree": 0}, "on_each_pair's_order": {"agree": 5, "disagree": 0, "too_close_to_tell": 1}, "mean_difference": 0.23, "mean_absolute_difference_as_percent_of_the_mean_size": 33.2, "mean_absolute_difference_in_changes_between_members_as_percent_of_their_mean_size": 29.8}}}, {"quantity": "change in the ideal work of separation, in eV for each guest, when the interface is parted into two free faces, with the guest on the face of the other material", "methods_and_checks": [{"for": ["coincidence interface of Si-terminated CoSi2(111) with two sheets of graphene"], "about": "r²SCAN+rVV10 relaxations, from a learned potential's search, with the other methods as single points on those structures, scaled to their own lattices. They're at 0 K, with one guest in a small periodic cell. A guest is kept to its named sort of site, in the bulk too, though it may prefer another. In our tests on 6 cases at interfaces, twice the area moved the lowest segregation energy by 0.04 eV on average (8% of the mean size, and at most 0.11 eV), and the change in the work of separation by 0.07 eV on average (8% of the mean size, and at most 0.18 eV). Harder searches on other potentials found a form over 0.05 eV lower, in the bulk or at the interface, in none of 20 random cases, and on the faces in 4 of 20. None of those tests had a compound wire or SiO2. This sort missed its lab check, of the sign of a guest's effect on adhesion. With the guest in the lowest form that counted on either face, r²SCAN (in some cases r²SCAN+rVV10) had the right sign in 12 of 13 cases where it lowers a measured adhesion, and in 6 of 11 where it raises one (3 of 11 before we found values on oxides' faces unsound, and stopped counting them). With the guest kept on the wire's face those were 9 of 13 and 9 of 11. Most of the measurements are loose, and a bare face can be far more reactive than a real one."}, {"for": ["coincidence interface of Si-terminated CoSi2(111) with β-Si3N4(0001)", "coincidence interface of Si-terminated CoSi2(111) with N-terminated WC-type TaN(0001)", "coincidence interface of Si-terminated CoSi2(111) with Ru(0001)", "coincidence interface of Si-terminated CoSi2(111) with Ta-terminated WC-type TaN(0001)"], "about": "r²SCAN relaxations, from a learned potential's search, with the other methods as single points on those structures, scaled to their own lattices. They're at 0 K, with one guest in a small periodic cell. A guest is kept to its named sort of site, in the bulk too, though it may prefer another. In our tests on 6 cases at interfaces, twice the area moved the lowest segregation energy by 0.04 eV on average (8% of the mean size, and at most 0.11 eV), and the change in the work of separation by 0.07 eV on average (8% of the mean size, and at most 0.18 eV). Harder searches on other potentials found a form over 0.05 eV lower, in the bulk or at the interface, in none of 20 random cases, and on the faces in 4 of 20. None of those tests had a compound wire or SiO2. This sort missed its lab check, of the sign of a guest's effect on adhesion. With the guest in the lowest form that counted on either face, r²SCAN (in some cases r²SCAN+rVV10) had the right sign in 12 of 13 cases where it lowers a measured adhesion, and in 6 of 11 where it raises one (3 of 11 before we found values on oxides' faces unsound, and stopped counting them). With the guest kept on the wire's face those were 9 of 13 and 9 of 11. Most of the measurements are loose, and a bare face can be far more reactive than a real one."}], "members": [{"member": "coincidence interface of Si-terminated CoSi2(111) with two sheets of graphene", "note": "In RPBE+D4, at the interface, the program questioned a state or an energy (dispersion_reference_change).", "r²SCAN+rVV10": 2.74, "rev-vdW-DF2": 2.11, "RPBE+D4": 2.03}, {"member": "coincidence interface of Si-terminated CoSi2(111) with β-Si3N4(0001)", "note": "This cell is only 7.5 Å wide, so its energies depend on the coverage. So its faces are metastable, and the value of a guest that disturbs them is unsure by up to about 0.8 eV. The bare Si3N4 is rough and soft. "}, {"member": "coincidence interface of Si-terminated CoSi2(111) with N-terminated WC-type TaN(0001)", "note": "A form that counts at the interface moves three or more of the host's atoms by over 0.6 Å in this narrow cell, so its energy may depend on the coverage. The clean CoSi2 parts more easily within itself, so this isn't where the joint would break, and its own atoms may also gain by staying on the other face. So its faces are metastable, and the value of a guest that disturbs them is unsure by up to about 1.6 eV.", "PBEsol": -1.03, "RPBE": -0.56}, {"member": "coincidence interface of Si-terminated CoSi2(111) with Ru(0001)", "note": "The clean CoSi2 parts more easily within itself, so this isn't where the joint would break, and its own atoms may also gain by staying on the other face.", "r²SCAN": -0.26, "PBEsol": -0.32, "RPBE": -0.01}, {"member": "coincidence interface of Si-terminated CoSi2(111) with Ta-terminated WC-type TaN(0001)", "note": "The clean CoSi2 parts more easily within itself, so this isn't where the joint would break, and its own atoms may also gain by staying on the other face.", "r²SCAN": -1.25, "PBEsol": -1.01, "RPBE": -0.85}]}]}